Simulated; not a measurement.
{"formula": "Cu2In2SeS3", "space_group": "C2", "property": "point defect", "of": {"defect": "Cu vacancy"}, "method": {"name": "DD-RSH-CAM supercell at one k-point, with the atoms held where r²SCAN left them after a search in PBEsol, and corrected for its size", "program": "VASP 6.6.1, with our DFT code for the band gap and the permittivities, and pydefect 0.10.1 for the correction", "known_error": "This sort of defect wasn't checked systematically, but donors' levels deeper than 0.1 eV were 0.4 eV from measured ones on average, and anion vacancies' 0.2 eV."}, "notes": ["Those differ slightly, which adds to the error of any difference between the runs, and can by itself fail a check.", "A shallow level's depth isn't the hybrid's own, since the model takes its mass and permittivity from the study in r²SCAN.", "The remaining notes are on the crystal's structure and ground state.", "r²SCAN puts Cu's and Ag's filled d levels too high, so such a compound's gap is typically 0.6 to 1.1 eV too narrow, and can close."], "caution": "Some of these results are doubtful; see the notes after them.", "structure": {"cell": {"a": 12.565, "b": 5.593, "c": 5.586, "beta": 116.28}, "sites": [["Cu", "4c", 0.1324, 0, 0.3984], ["In", "4c", 0.1263, 0.4805, 0.8717], ["Se", "2a", 0, 0.7727, 0], ["S", "2b", 0, 0.2086, 0.5], ["S", "4c", 0.25, 0.7368, 0.7243]], "relaxed_in": "r²SCAN", "starting_structure": "a calculated one from the Open Quantum Materials Database"}, "values": {"host_band_gap_eV": 1.5, "stable_charges": [0, -1], "transition_levels": [{"charges": "0/-1", "above_valence_band_eV": 0.05, "below_conduction_band_eV": 1.45, "kind": "shallow acceptor"}]}, "ground_state": {"method": "r²SCAN", "program": "our DFT code", "energy_above_hull_meV_per_atom": 3, "magnetic_order": "none"}, "notes_on_the_results": {"notes": ["Charges from +1 to −1 were calculated, in a supercell of 48 atoms whose images lie 10.5 Å apart. There, at one mean-value k-point, away from Γ, VASP relaxed six defect structures with PBEsol, and then, with r²SCAN, the best at each charge that the defect held. A relaxation stops, often at its first step in the second functional, once it is predicted to gain under 4 meV more in the first or 8 meV in the second, and that gain is counted. One that runs out of steps may have up to 50 meV left. The size correction (after Kumagai and Oba) uses a static permittivity of 11.1 to 11.9 by axis, from our DFT code's perturbation theory with r²SCAN. That functional gives this crystal a direct gap of only 0.29 eV, so the permittivity is a rough one, from a coarse k-mesh that avoids the points of high symmetry.", "VASP then ran DD-RSH-CAM on two of the defect's structures and on the perfect cell, with the atoms held. Those are the states that were stable in r²SCAN or might become so, and the hybrid hasn't tested any other charge. The valence-band top is the perfect cell's highest level, moved by r²SCAN's step from its k-point to the true top, and the gap of 1.5 eV is DD-RSH-CAM's by our DFT code. DD-RSH-CAM's share of exact exchange falls from 100% at short range to 10% at long range, which is the inverse of the crystal's electronic permittivity, and is half way between at 0.4 Å. In our tests DD-RSH-CAM gives Cu₂O its measured gap, but makes those of CuCl, CuBr and CuI 0.5 to 0.8 eV too wide.", "As the Fermi level rises through the gap, the defect's charge goes from 0 to −1. (0/−1) is shallow: no deeper state of its hole was found, and a hydrogen-like model with a calculated band mass of 0.47 free-electron masses binds it by roughly 0.047 eV. No positive state was found to be stable in the gap.", "Counting from the valence-band top, the study from r²SCAN's energies, in HSE06's gap of 1.1 eV, has (0/−1) shallow, about 0.047 eV from the valence-band top by a hydrogen-like model.", "At a charge of −1, its 3 nearest S (at first 2.30 Å away) move by under 0.05 Å on average, and its nearest Se (at first 2.46 Å away) moves about 0.1 Å inwards.", "In DD-RSH-CAM some of the charge is in a band at a charge of 0, so that state is left out.", "These further numbers aren't settled. A state at a charge of 0 isn't counted, since some of the charge is in a band. If it is counted, then by DD-RSH-CAM's own states, at 0 and −1, (0/−1) lies 0.25 eV above the valence-band top. The energy of so spread a hole depends on the cell. At its one k-point, the perfect crystal's highest filled level lies 0.08 eV below the valence-band top, and the hole gains up to 0.19 eV by exchange with itself."]}, "run_times": {"this_property": ["Our DFT code, r²SCAN DFPT permittivity and Born charges with their ground state (8 atoms, 216 k-points, 1,617-point k-mesh for the density and further k-points of its own for the field's response): 8 s on one H100 GPU.", "Our DFT code, RPA@r²SCAN dielectric matrix at one q-point with its ground state (8 atoms, 4 k-points, 734 empty bands, 150 eV screening cutoff): 14 s on 16 vCPUs (AMD EPYC).", "Our DFT code, DD-RSH-CAM single point (8 atoms, 100 k-points): 2.0 min on 16 vCPUs (AMD EPYC).", "Our DFT code, r²SCAN single point (8 atoms, 48 k-points): 8 s on 4 vCPUs (AMD EPYC).", "Our DFT code, HSE06 single point (8 atoms, 100 k-points): 77 s on 16 vCPUs (AMD EPYC).", "Our DFT code, r²SCAN single point with band energies (8 atoms, 135 k-points, bands at 4 k-points): 17 s on 4 vCPUs (AMD EPYC).", "Our DFT code, r²SCAN DFPT permittivity and Born charges with their ground state (8 atoms, 48 k-points): 1.9 min on 16 vCPUs (AMD EPYC).", "Our DFT code, r²SCAN DFPT Γ-point phonons with their ground state (8 atoms, 48 k-points): 12 min on 16 vCPUs (AMD EPYC).", "pydefect, finite-size charge corrections, 6 runs: 1 to 2 s each on 4 vCPUs (AMD EPYC), summing to 10 s.", "Its runs, timed or not, include those on the perfect crystal, and the semilocal search for the defect's structures."]}}